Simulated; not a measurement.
{"formula": "Na3Pb2NpSe6", "space_group": "C2/m", "property": "plasma frequency and Fermi velocity", "method": {"name": "r²SCAN+rVV10", "program": "The DFT code and BoltzTraP2 26.3.1", "known_error": "In our tests on 28 metals, its plasma frequencies missed the measured ones by 13% in the median and were mostly too high, most of all in the magnets Fe and FeSn, at 1.7 and 2.6 times the measured."}, "notes": ["BoltzTraP2 interpolated the bands from 595 irreducible k-points. The sums over the Fermi surface are at 300 K, without spin–orbit coupling. The plasma frequency is Drude's, unscreened. All electrons are taken to have one mean free path λ, which isn't calculated. Correlations that make electrons heavier are left out.", "In reality an actinide's 5f bands are much changed by spin–orbit coupling and by correlation, which are left out, so these figures are only a rough guide wherever those bands reach the Fermi level.", "These are the figures of the magnetic order that is given, and can change much with that order.", "The remaining notes are on the crystal's structure and ground state.", "A partly filled 5f shell has several states in r²SCAN, and a calculation can end in one that is up to 0.1 eV per atom above the lowest, with another gap and another ranking of the magnetic orders.", "The ground state's moments on neptunium are the spins alone, without the orbital moments that spin–orbit coupling brings. The real moments on neptunium, and their order, may be quite different, or they may vanish.", "r²SCAN+rVV10 can give a metal moments that are too large, or that the real one lacks, and can choose the wrong order."], "caution": "The crystal's structure or ground state is in some doubt; see the notes after the results.", "values": {"plasma_frequency_eV": 1.82, "rms_fermi_velocity_1e5_m_per_s": 3.2, "resistivity_times_mean_free_path_1e-16_ohm_m2": 53.5, "lowest_plasma_frequency_eV": 0.69, "highest_plasma_frequency_eV": 2.2, "resistivity_times_mean_free_path_along_best_axis_1e-16_ohm_m2": 37.5, "resistivity_times_mean_free_path_along_worst_axis_1e-16_ohm_m2": 237, "spin_polarisation_of_current_percent": 29}, "structure": {"cell": {"a": 7.336, "b": 12.675, "c": 7.264, "beta": 109.79}, "sites": [["Na", "2a", 0, 0, 0], ["Na", "4g", 0, 0.3254, 0], ["Pb", "4h", 0, 0.1653, 0.5], ["Np", "2d", 0, 0.5, 0.5], ["Se", "4i", 0.2679, 0, 0.7395], ["Se", "8j", 0.2368, 0.3428, 0.7401]], "relaxed_in": "r²SCAN+rVV10", "starting_structure": "a calculated one from the Alexandria database"}, "ground_state": {"method": "r²SCAN+rVV10", "program": "dft", "energy_above_hull_meV_per_atom": 15, "magnetic_order": "ferromagnetic", "kind_of_order_is_decided_in_this_method": false}, "notes_on_the_results": {"notes": ["The plasma frequency is 2.20 eV along b, 2.14 along a and 0.69 normal to the ab plane, with a root mean square of 1.82.", "The resistivity times λ is 37.5 × 10⁻¹⁶ Ω m² along b, 39.7 along a and 237 normal to the ab plane, with a harmonic mean of 53.5.", "The mean plasma frequency is 1.46 eV for the majority spin and 1.08 eV for the minority spin, which add in squares. In these sums the two spins have 0.13 and 0.20 states per eV and atom, with root-mean-square velocities of 4.13 and 2.43 × 10⁵ m/s. With one relaxation time, the current's spin polarisation is 29%, in favour of the majority spin.", "The remaining notes are on the crystal's structure and ground state.", "The magnetic order is undecided, since the states that were compared may fill their orbitals differently.", "The ground state's Fermi level lies about 0.4 eV below a gap of about 0.7 eV, with 1 hole between them for every 12 atoms. r²SCAN puts the filled 5f levels of neptunium too high and the empty ones too low, which can close a gap, and then makes its magnetic order unreliable."]}, "run_times": {"this_property": ["r²SCAN+rVV10 single point with band energies, 5 runs (12 atoms, 288 k-points, spin-polarised): from 5.4 min (bands at 88 k-points) to 7.7 min (bands at 205 k-points) on 16 vCPUs (AMD EPYC), summing to 31 min.", "BoltzTraP2, band interpolation and Boltzmann transport, 3 runs (12 atoms, 6 bands): from 3 s (88 irreducible k-points) to 5 s (595 irreducible k-points) on 4 vCPUs (AMD EPYC), summing to 11 s.", "Together these used 8.3 vCPU-hours."]}}